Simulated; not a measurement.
{"formula": "LaIBr", "space_group": "Cmcm", "property": "band gap", "method": {"name": "HSE06, without phonons or spin–orbit coupling, but for the values that name the coupling", "program": "dft", "known_error": "In our tests HSE06 closed several narrow gaps, of up to 0.3 eV, and an optical one of 0.75 eV. A zero can also be false where the real crystal has a lower symmetry."}, "notes": ["The calculation keeps the crystal's symmetry, so it could miss a gap that needs orbitals or charges to order, or atoms to pair."], "structure": {"cell": {"a": 5.38, "b": 13.815, "c": 5.404}, "sites": [["La", "4c", 0, 0.2498, 0.25], ["I", "4c", 0, 0.6071, 0.25], ["Br", "4c", 0, 0.8712, 0.25]], "relaxed_in": "r²SCAN+rVV10", "starting_structure": "a calculated one from the Alexandria database"}, "values": {"band_gap_eV": 0.0, "band_gap_with_spin_orbit_eV": 0.0}, "ground_state": {"method": "r²SCAN+rVV10", "program": "dft", "energy_above_hull_meV_per_atom": 23, "band_gap_eV": 0.0, "band_gap_with_spin_orbit_eV": 0.0, "magnetic_order": "none"}, "notes_on_the_results": {"notes": ["When HSE06 is made self-consistent with spin–orbit coupling, there is still no gap.", "The remaining notes are on the crystal's structure and ground state.", "The crystal's relaxation began in space group P2_1/m with 6 atoms in the primitive cell, and ended within 0.03 Å of the higher symmetry of space group Cmcm."]}, "run_times": {"this_property": ["HSE06 single point with band energies (6 atoms, 80 k-points, bands at 10 k-points): 20 s on 16 vCPUs (AMD EPYC).", "r²SCAN+SOC single point with band energies (6 atoms, 150 k-points, with a search for the band edges over many further k-points): 24 s on 16 vCPUs (Intel Xeon).", "HSE06+SOC single point with band energies (6 atoms, 80 k-points, bands at 3 k-points): 4.1 min on 16 vCPUs (Intel Xeon).", "r²SCAN single point, 2 runs (6 atoms): 5 s (54 k-points) and 17 s (480 k-points) on 4 vCPUs (AMD EPYC).", "r²SCAN single point with band energies (6 atoms, 216 k-points, bands at 340 k-points): 6 s on 16 vCPUs (AMD EPYC).", "Together these used 80 vCPU-minutes."]}}